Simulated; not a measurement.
{"formula": "AlAs", "space_group": "F-43m", "property": "band gap", "method": {"name": "HSE06, without phonons or spin–orbit coupling, but for the values that name the coupling", "program": "dft", "known_error": "In our tests on 150 semiconductors to which it gave 1 to 4 eV, HSE06 missed the measured gap by 0.3 eV on average, and was up to about 1 eV too narrow in ionic ones."}, "notes": ["In our tests on 16 gaps under 4 eV, HSE06 with the coupling was 0.2 eV narrower than measured on average, and it can be 1 eV narrower in an ionic crystal."], "values": {"band_gap_eV": 2.09, "gap_type": "indirect", "valence_top_at": "Γ", "conduction_bottom_at": "X", "least_direct_gap_eV": 2.87, "least_direct_gap_at": "Γ", "band_gap_with_spin_orbit_eV": 2.0}, "measured": ["The measured band gap is 2.23 eV, at 4 K, taken here to be of the form with space group F-43m (quoted by Camargo-Martínez and Baquero, arXiv:1206.3780, 2012).", "The measured least direct gap is 3.02 eV, at room temperature (quoted by Perner et al., arXiv:2301.08293, 2023).", "A measured gap includes the effects of vibrations and of spin–orbit coupling, which usually narrow it, and an optical one is lower again by the exciton's binding. Where the gap is indirect, a value that isn't said to be direct or indirect may be the lowest direct gap.", "Measured: band gap 2.2 eV (zinc blende, 300 K).", "Measured: band gap 2.15 eV (300 K).", "Measured: band gap 2.16 eV (approximate).", "Measured: smallest direct gap 3.02 eV.", "Measured: smallest direct gap 3.02 eV (zincblende, 300 K, earlier measurement quoted from literature).", "Measured: smallest direct gap 3.1 eV."], "structure": {"cell": {"a": 5.678}, "sites": [["Al", "4a", 0, 0, 0], ["As", "4c", 0.25, 0.25, 0.25]], "relaxed_in": "r²SCAN", "starting_structure": "a measured one from the Crystallography Open Database"}, "ground_state": {"method": "r²SCAN", "program": "dft", "energy_above_hull_meV_per_atom": 0, "band_gap_eV": 1.81, "magnetic_order": "none"}, "notes_on_the_results": {"notes": ["The gap with spin–orbit coupling is HSE06's, less the 0.09 eV that the coupling takes from the gap in r²SCAN on this structure."]}, "run_times": {"this_property": ["HSE06 single point with band energies (2 atoms, 6×6×6 k-mesh, bands at 1 k-point): 5 s on 16 vCPUs (Intel Xeon).", "r²SCAN+SOC single point with band energies (2 atoms, 6×6×6 k-mesh, with a search for the band edges): 7 s on 4 vCPUs (Intel Xeon).", "Together these used 1.8 vCPU-minutes.", "Of these, the runs added for a study of the band edges with spin–orbit coupling used 28 vCPU-seconds."]}}